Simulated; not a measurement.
{"formula": "La4N2Se3", "space_group": "C2/c", "property": "lattice thermal conductivity", "of": {"temperature_K": 300}, "method": {"name": "the phonons' Boltzmann equation with three-phonon, four-phonon and isotope scattering, and wave-like tunnelling between branches, on forces from r²SCAN+rVV10", "program": "The DFT code, phono3py 4.13 and FourPhonon 1.3, with our own scripts for the force constants", "known_error": "In our test of r²SCAN near 300 K on 44 crystals that are bonded in three dimensions, it lay typically 13% above single crystals' measured values and 50% above polycrystals', and one in ten was off by a factor of 2."}, "notes": ["The crystal is taken as perfectly ordered, and any mixing of its elements on one kind of site, as in a solid solution, would usually lower the conductivity, and greatly if their masses differ widely.", "The conductivity is a mean over directions, for the perfect lattice as it is at 0 K, whether or not that survives to this temperature.", "The force constants were fitted to the forces in 78 randomly displaced supercells, with Born charges found by perturbation theory with r²SCAN.", "The strongest bonds set the cubic forces' share, which says little of a loosely held atom.", "The carriers' medians are weighted by the heat that each mode carries, and that of the free path needn't be the product of the other two. These medians follow whichever modes still carry the heat, so more scattering can raise them.", "Branches are counted from the lowest at each wavevector.", "The phonons' mesh has 450 wavevectors, and a listed mode's share of the heat is that of all its equivalent wavevectors together. The modes nearest Γ also stand for the longer waves that the mesh misses, so their shares, and those of the lowest frequencies, depend on the mesh.", "Tunnelling between branches is in the conductivity, and is left out of the shares of the heat and of the medians.", "The grains' walls are taken to scatter every phonon. The values by axis within one grain have the bulk crystal's tunnelling.", "An element's sites are numbered in the order in which the structure lists them.", "Wavevectors q are in the reciprocal axes of the conventional cell.", "The remaining notes are on the crystal's structure and ground state.", "The gap in r²SCAN+rVV10 is typically 20 to 30% too narrow, by our tests."], "values": {"conductivity_W_per_m_K": 2.6, "conductivity_by_axis_W_per_m_K": {"a": 2.5, "b": 2.6, "c": 2.5}, "principal_conductivities_W_per_m_K": [2.2, 2.6, 2.8], "isotopically_pure_conductivity_W_per_m_K": 2.6, "conductivity_in_100_nm_grains_W_per_m_K": 1.9, "conductivity_by_axis_within_one_100_nm_grain_W_per_m_K": {"a": 1.8, "b": 1.9, "c": 1.9}, "frequency_below_which_heat_is_carried_in_100_nm_grains_cm-1": {"50%": 55, "90%": 160}, "percent_of_heat_by_the_lowest_three_branches_in_100_nm_grains": 57, "lattice_thermal_diffusivity_mm2_per_s": 1.7, "isochoric_heat_capacity_MJ_per_m3_K": 1.5, "heat_carriers": {"median_free_path_nm": 25, "median_speed_km_per_s": 2.2, "median_lifetime_ps": 11, "percent_of_heat_capacity_that_carries_half_the_heat": 1.1}, "frequency_below_which_heat_is_carried_cm-1": {"50%": 45, "90%": 138}, "percent_of_heat_by_frequency_cm-1": {"0 to 50": 57, "50 to 100": 25, "100 to 150": 9, "150 to 200": 3, "200 to 250": 0, "250 to 300": 0, "300 to 350": 0, "over 350": 5}, "percent_of_heat_by_branch": {"1": 19, "2": 26, "3": 23, "4": 3, "5": 3, "6": 2, "7 to 54": 24}, "modes_that_carry_the_most_heat": [{"branch": 2, "at": "q = (1/5, 0, 0)", "equivalent_wavevectors": 2, "frequency_cm-1": 12, "speed_km_per_s": 2.6, "lifetime_ps": 170, "percent_of_heat": 3.1}, {"branch": 3, "at": "q = (0, 1/5, 1/9)", "equivalent_wavevectors": 4, "frequency_cm-1": 37, "speed_km_per_s": 4.3, "lifetime_ps": 23, "percent_of_heat": 2.5}, {"branch": 2, "at": "q = (0, 1/5, 0)", "equivalent_wavevectors": 2, "frequency_cm-1": 16, "speed_km_per_s": 2.4, "lifetime_ps": 99, "percent_of_heat": 2.2}, {"branch": 3, "at": "q = (1/5, 1/5, 1/9)", "equivalent_wavevectors": 4, "frequency_cm-1": 45, "speed_km_per_s": 4.2, "lifetime_ps": 24, "percent_of_heat": 2.2}, {"branch": 2, "at": "q = (0, 0, 1/9)", "equivalent_wavevectors": 2, "frequency_cm-1": 13, "speed_km_per_s": 2.7, "lifetime_ps": 96, "percent_of_heat": 2.2}, {"branch": 3, "at": "q = (1/5, 1/5, 0)", "equivalent_wavevectors": 4, "frequency_cm-1": 37, "speed_km_per_s": 4.4, "lifetime_ps": 18, "percent_of_heat": 2.0}, {"branch": 1, "at": "q = (0, 0, 1/9)", "equivalent_wavevectors": 2, "frequency_cm-1": 13, "speed_km_per_s": 2.3, "lifetime_ps": 110, "percent_of_heat": 1.8}, {"branch": 3, "at": "q = (0, 1/5, 0)", "equivalent_wavevectors": 2, "frequency_cm-1": 31, "speed_km_per_s": 4.7, "lifetime_ps": 21, "percent_of_heat": 1.7}], "heat_capacity_weighted_anharmonic_linewidth_percent_of_frequency": 1.4, "cubic_forces_at_classical_thermal_displacements_percent_of_harmonic": 15, "four_phonon_percent_of_heat_carrying_phonons_scattering": 8, "tunnelling_percent_of_conductivity": 8}, "structure": {"cell": {"a": 13.347, "b": 10.342, "c": 6.57, "beta": 89.96}, "sites": [["La", "8f", 0.1255, 0.1816, 0.0295], ["La", "8f", 0.1647, 0.422, 0.5741], ["N", "8f", 0.2058, 0.3745, 0.9164], ["Se", "4e", 0, 0.4031, 0.25], ["Se", "8f", 0.1162, 0.1308, 0.5356]], "relaxed_in": "r²SCAN+rVV10", "starting_structure": "a calculated one from the Materials Project"}, "ground_state": {"method": "r²SCAN+rVV10", "program": "dft", "energy_above_hull_meV_per_atom": 0, "magnetic_order": "none"}, "notes_on_the_results": {"notes": ["The direction of the lowest principal value lies 43° from c.", "The conductivity would be 10% higher without four-phonon scattering, and unchanged in the relaxation-time approximation.", "Our own correction for the longest sound waves, which phono3py's mesh samples poorly, gives 11% of the conductivity.", "Tunnelling isn't calculated again for the mean values without four-phonon scattering, with one isotope of each element and in grains, but is held at 0.21 W/(m K).", "By the fitted force constants, the lowest optical mode at Γ is 70 cm⁻¹, with 73% of its kinetic energy on La (42% on La2 and 31% on La1) and 25% on Se (13% on Se1 and 12% on Se2); and the lowest mode of the waves that double the cell, at q = (1/2, 1/2, 0), is 41 cm⁻¹, moving the atoms mostly along c, with 74% of its kinetic energy on La (39% on La2 and 35% on La1) and 23% on Se (12% on Se1 and 11% on Se2).", "A separate calculation of its harmonic spectrum, by frozen waves, found no imaginary mode at its own wavevectors."]}, "run_times": {"this_property": ["Drawing of randomly displaced supercells: 2 s on 4 vCPUs (AMD EPYC).", "r²SCAN+rVV10 single point, 82 runs: from 13 s (54 atoms, 4 k-points) to 97 s (90 atoms, 9 k-points) on 16 vCPUs (AMD EPYC), summing to 48 min.", "r²SCAN DFPT permittivity and Born charges with their ground state (18 atoms, 32 k-points, further k-points of its own for the field's response): 44 s on 16 vCPUs (AMD EPYC).", "phono3py and FourPhonon, phonon Boltzmann transport with three-phonon scattering and randomly sampled four-phonon processes, after a fit of force constants to given forces (18 atoms, 450 three-phonon q-points): 6.5 min on 16 vCPUs (Intel Xeon).", "Together these used 15 vCPU-hours."]}}